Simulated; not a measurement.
{"formula": "Cs2YCuBr6", "space_group": "Fm-3m", "property": "orbital make-up of the electronic states", "method": {"name": "r²SCAN+rVV10, with Löwdin's projections of the states", "program": "our DFT code", "known_error": "In our tests on 61 crystals, our DFT code and VASP agreed within 0.05 eV on a centre and 1 point on a share nine times in ten, but another choice of orbitals often changes a share by 10 to 60% of itself, and typically moves a centre by 0.1 eV, or by 0.3 for an early metal's d and 0.7 for a metal's p."}, "notes": ["Our DFT code projects the states on free atoms' orbitals, made orthogonal by Löwdin's method, and our own script averages over energy, so counts and shares are approximate.", "A shell's centre is the mean energy of the middle 80% of its filled states, over all its element's atoms, and its marks are the means around their 10% and 90% points. Its count includes its share of the bonds, so a formally empty shell has one too.", "Energies are from the valence-band top, and states are counted down to −12 eV, or −17 for Cs 5p, Y 4d and Br 4p. A shell may have gaps between its marks, so its centre is a mean and needn't be a level. Weight in a distant band can pull a mark far out, and the centre too.", "The shares of the highest filled and the lowest empty state are means over any states that are degenerate with them. Those within 0.3 eV can differ, since a flatter band nearby can outweigh that state.", "The rest of the states lies in shells that aren't named, such as most elements' outer s, or in no orbital, as between the atoms. At the lowest empty state it is so large that the named shells are a poor description. Most metals' empty p shells aren't projected on, so their neighbours' counts and shares take in part of that weight.", "The empty d shell of Cs isn't projected on, so the other atoms' shares take in part of that weight.", "The d shell of Y is wide enough to take in part of the neighbours' states, so its weight in the filled states can be too high.", "These states are calculated without spin–orbit coupling, which would split Br 4p and Cs 5p.", "The remaining notes are on the crystal's structure and ground state.", "r²SCAN binds monovalent Cu in halides too weakly against divalent Cu and the metal, by 0.3 to 0.5 eV for each Cu atom in our tests against measurement. So it makes the real CuCl, CuBr and CuI unstable, and halides with less Cu too stable.", "r²SCAN+rVV10 puts Cu's and Ag's filled d levels too high, so such a compound's gap is typically 1 to 2 eV too narrow, and can close."], "values": {"filled_shells": {"Cs 5p": {"electrons_per_atom": 6.0, "centre_eV": -8.27, "lower_mark_eV": -8.3, "upper_mark_eV": -8.2}, "Y 4d": {"electrons_per_atom": 1.8, "centre_eV": null, "lower_mark_eV": null, "upper_mark_eV": -1.9}, "Cu 3d": {"electrons_per_atom": 9.9, "centre_eV": -0.53, "lower_mark_eV": -2.1, "upper_mark_eV": -0.1}, "Br 4p": {"electrons_per_atom": 5.5, "centre_eV": -3.12, "lower_mark_eV": -4.5, "upper_mark_eV": -2.1}}, "shares_within_0.3_eV_of_the_valence_band_top_percent": {"Cu 3d": 80, "Br 4p": 14, "Y 4d": 2, "the rest": 3}, "shares_within_0.3_eV_of_the_conduction_band_bottom_percent": {"Y 4d": 74, "Br 4p": 9, "the rest": 17}, "shares_of_the_highest_filled_state_percent": {"Cu 3d": 77, "Br 4p": 21, "the rest": 2}, "shares_of_the_lowest_empty_state_percent": {"Y 4d": 39, "Br 4p": 1, "the rest": 61}}, "structure": {"cell": {"a": 10.871}, "sites": [["Cs", "8c", 0.25, 0.25, 0.25], ["Y", "4a", 0, 0, 0], ["Cu", "4b", 0.5, 0.5, 0.5], ["Br", "24e", 0.2556, 0, 0]], "relaxed_in": "r²SCAN+rVV10", "starting_structure": "a calculated one from the Materials Project"}, "ground_state": {"method": "r²SCAN+rVV10", "program": "our DFT code", "energy_above_hull_meV_per_atom": 29, "magnetic_order": "none"}, "notes_on_the_results": {"notes": ["Part of Y 4d lies far down, among the s bands, which pull its lower mark down to −14.7 eV, and can pull its centre too, which comes out at −4.72 eV, so neither is given as a value.", "The highest energy at which Cs 5p holds most of the states is −8.19 eV, and the next band begins 2.40 eV above that."]}, "run_times": {"this_property": ["Our DFT code, r²SCAN+rVV10 single point with density of states (10 atoms, 4×4×4 k-mesh, 9×9×9 k-mesh for the density of states): 6 s on 16 vCPUs (AMD EPYC)."]}}